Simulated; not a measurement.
{"formula": "YCuO3", "space_group": "Pnma", "property": "spin–orbit splittings at the band edges", "method": {"name": "r²SCAN with spin–orbit coupling", "program": "dft", "known_error": "In our tests on 11 semiconductors with no atom heavier than tellurium, r²SCAN's split-off energies were typically 5% under the measured ones (in Carrier and Wei, arXiv:cond-mat/0403409), while its gaps are usually too narrow, and its spin splittings have had only one test against measurement (Sakano et al., arXiv:1205.3005)."}, "notes": ["The bands, and so the gap, were made self-consistent with spin–orbit coupling, with no atom moved.", "The crystal has an inversion, which with time reversal keeps every level twofold, so no band's spins are split.", "Coordinates of k are in the reciprocal axes of the conventional cell."], "caution": "The crystal's structure or ground state is in some doubt; see the notes after the results.", "values": {"r²SCAN_gap_without_the_coupling_eV": 0.47, "r²SCAN_gap_with_the_coupling_eV": 0.47, "valence_top_at": "zone-boundary point k = (0.5, 0, 0.5)", "conduction_bottom_at": "near k = (0, 0, 0.33)", "valence_spin_splitting_meV": 0, "valence_spin_splitting_coefficient_α_eV_Å": 0, "conduction_spin_splitting_meV": 0, "conduction_spin_splitting_coefficient_α_eV_Å": 0}, "structure": {"cell": {"a": 6.22, "b": 6.959, "c": 5.199}, "sites": [["Y", "4c", 0.1039, 0.25, 0.4757], ["Cu", "4a", 0, 0, 0], ["O", "4c", 0.4555, 0.25, 0.6192], ["O", "8d", 0.155, 0.5495, 0.7074]], "relaxed_in": "r²SCAN", "starting_structure": "a calculated one from the Materials Project"}, "ground_state": {"method": "r²SCAN", "program": "dft", "energy_above_hull_meV_per_atom": 31, "magnetic_order": "none"}, "notes_on_the_results": {"notes": ["Without the coupling, neither edge is a threefold level that lies clear of the other bands, so no split-off energy is given.", "The remaining notes are on the crystal's structure and ground state.", "Another structure of this formula, one from Alexandria in space group Pbcm, lies 23 meV per atom below the crystal.", "In r²SCAN, a gap as narrow as this crystal's is often half the real one, or less."]}, "run_times": {"this_property": ["r²SCAN+SOC single point with band energies (20 atoms, 72 k-points, with a search for the band edges over many further k-points): 16 s on 16 vCPUs (AMD EPYC)."]}}